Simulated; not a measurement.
{"formula": "Ce3NdPm2N6", "space_group": "C2/m", "property": "orbital make-up of the electronic states", "method": {"name": "r²SCAN, with Löwdin's projections of the states", "program": "our DFT code", "known_error": "In our tests on 61 crystals, our DFT code and VASP agreed within 0.05 eV on a centre and 1 point on a share nine times in ten, but another choice of orbitals often changes a share by 10 to 60% of itself, and typically moves a centre by 0.1 eV, or by 0.3 for an early metal's d and 0.7 for a metal's p."}, "notes": ["Our DFT code projects the states on free atoms' orbitals, made orthogonal by Löwdin's method, and our own script averages over energy, so counts and shares are approximate.", "A shell's centre is the mean energy of the middle 80% of its filled states, over all its element's atoms, and its marks are the means around their 10% and 90% points. Its count includes its share of the bonds, so a formally empty shell has one too.", "What a shell has below the lowest energy that is counted, as in the 2s bands of N, O and F, is left out, so its count can be short.", "Energies are from the Fermi level, and states are counted down to −12 eV. A shell may have gaps between its marks, so its centre is a mean and needn't be a level. Weight in a distant band can pull a mark far out, and the centre too.", "Densities of states are of both spins, and are converged to about 5%, except beside narrow peaks and in dips. Those at the Fermi level are averaged over about 0.1 eV, so beside a steep edge they take in its tail.", "The rest of the states lies in shells that aren't named, such as most elements' outer s, or in no orbital, as between the atoms. Most metals' empty p shells aren't projected on, so their neighbours' counts and shares take in part of that weight.", "The d shells of Ce, Nd and Pm are wide enough to take in part of the neighbours' states, so their weight in the filled states and at the Fermi level can be too high.", "These states are calculated without spin–orbit coupling, which would split Ce 4f.", "The remaining notes are on the crystal's structure and ground state.", "Nd and Pm are calculated as trivalent, with their 4f electrons held in the core, so those moments and levels are left out. Their PAW files are pslibrary's, regenerated with an added f projector that was set by agreement with VASP.", "r²SCAN leaves the 4f electron of trivalent Ce at the Fermi level, which can make an insulator a metal. A partly filled 4f shell has several states in r²SCAN, and a calculation can end in one that is up to 0.1 eV per atom above the lowest.", "r²SCAN can give a metal moments that are too large, or that the real one lacks, and can choose the wrong order."], "structure": {"cell": {"a": 6.229, "b": 10.79, "c": 6.234, "beta": 109.43}, "sites": [["Ce", "2a", 0, 0, 0], ["Ce", "4g", 0, 0.3331, 0], ["Nd", "2d", 0, 0.5, 0.5], ["Pm", "4h", 0, 0.1667, 0.5], ["N", "4i", 0.2509, 0, 0.7594], ["N", "8j", 0.2458, 0.1677, 0.2404]], "relaxed_in": "r²SCAN", "starting_structure": "a calculated one from the Alexandria database"}, "values": {"filled_shells": {"Ce 5d": {"electrons_per_atom": 1.6, "centre_eV": -2.92, "lower_mark_eV": -4.0, "upper_mark_eV": -1.2}, "Ce 4f": {"electrons_per_atom": 1.0, "centre_eV": -1.12, "lower_mark_eV": -3.0, "upper_mark_eV": -0.1}, "Nd 5d": {"electrons_per_atom": 1.6, "centre_eV": -2.67, "lower_mark_eV": -3.9, "upper_mark_eV": -0.6}, "Pm 5d": {"electrons_per_atom": 1.5, "centre_eV": -2.69, "lower_mark_eV": -3.9, "upper_mark_eV": -0.7}, "N 2p": {"electrons_per_atom": 4.0, "centre_eV": -2.78, "lower_mark_eV": -3.8, "upper_mark_eV": -1.9}}, "states_at_the_fermi_level_per_eV_per_atom": 0.52, "mean_states_per_eV_per_atom_in_ranges_from_the_fermi_level": {"−1.5 to 0 eV": 0.17, "−0.3 to 0 eV": 0.55, "0 to 0.3 eV": 0.58, "0 to 1.5 eV": 1.99}, "shares_at_the_fermi_level_percent": {"Ce 4f": 73, "Pm 5d": 10, "Ce 5d": 8, "Nd 5d": 5, "N 2p": 3, "the rest": 1}, "states_at_the_fermi_level_per_eV_per_atom_of_its_element": {"Ce 5d": 0.17, "Ce 4f": 1.52, "Nd 5d": 0.33, "Pm 5d": 0.31, "N 2p": 0.034}}, "ground_state": {"method": "r²SCAN", "program": "our DFT code", "energy_above_hull_meV_per_atom": 0, "magnetic_order_without_the_4f_moments_of_Nd_and_Pm": "antiferromagnetic"}, "notes_on_the_results": {"notes": ["Within 1.5 eV of the Fermi level the density of states, per eV and atom and averaged over about 0.1 eV, is highest (4.26) at +1.15 eV. It stays above half of that from +0.73 to +1.33 eV. Unaveraged, it is under 0.002, as in a gap or a very light band, from about −1.47 to −1.07 eV."]}, "run_times": {"this_property": ["Our DFT code, r²SCAN single point with density of states (24 atoms, 147 k-points, 1,014-point k-mesh for the density of states, spin-polarised): 2.8 min on 16 vCPUs (Intel Xeon)."]}}